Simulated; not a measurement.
{"formula": "Cu2NiO4", "space_group": "I4_1/a", "property": "infrared spectrum", "method": {"name": "r²SCAN+U (U = 2.4 eV on Ni), from the harmonic vibrations at Γ and the Born charges, with those charges from Berry phases, and with the electronic permittivity in HSE06", "program": "dft", "known_error": "In our tests of r²SCAN on 200 measured infrared and Raman lines of 41 crystals, half of the frequencies were within 1.6% and nine in ten within 7%, soft ones worst, but no intensity was compared with a measurement; none of those tests was on a magnet."}, "notes": ["In our tests HSE06's electronic permittivity was 5% below the measured one in MnO, and 7 to 25% below PBEsol+U's in four oxides.", "By symmetry, the optical modes are 3Ag + 4Bg + 4Eg, seen in Raman spectra alone; 6Au + 6Eu, seen in infrared spectra alone; and 6Bu, seen in neither.", "Only a few kinds of bond are examined in naming a mode's motion, so it may also stretch others.", "The lines are at their harmonic, transverse frequencies. Stability away from Γ wasn't calculated. Intensities are areas, averaged over directions and for a mole of the formula as it's written. A relative one has the largest as 100, and is null where symmetry forbids the line. Brackets give the direction of the field that is absorbed. Only the main shares of the kinetic energy are given.", "The remaining notes are on the crystal's structure and ground state.", "r²SCAN binds monovalent Cu in oxides too weakly against divalent Cu and the metal, by about 0.1 eV for each Cu atom in our test against measurement. So it makes Cu₂O unstable against CuO and Cu, though the real one is stable.", "In our tests on oxides of divalent Mn or Ni, the gap in r²SCAN with a U was mostly too narrow, by up to 1.8 eV.", "r²SCAN+U can choose the wrong magnetic order, or give one to a crystal that really has none."], "caution": "Some of these results are doubtful; see the notes after them.", "values": {"infrared_active_lines": 12, "strongest_line_cm-1": 671, "its_intensity_km_per_mol": 714, "total_intensity_km_per_mol": 2244, "highest_polar_longitudinal_frequency_cm-1": 708, "lines": [{"frequency_cm-1": 125, "symmetry": "Au (∥ c)", "relative_intensity": 8, "raman_active": false, "kinetic_energy": "Ni 75%, Cu 18%"}, {"frequency_cm-1": 132, "symmetry": "Bg", "relative_intensity": null, "raman_active": true, "kinetic_energy": "Ni 98%"}, {"frequency_cm-1": 149, "symmetry": "Eg", "relative_intensity": null, "raman_active": true, "kinetic_energy": "Ni 79%, O 21%"}, {"frequency_cm-1": 174, "symmetry": "Bu", "relative_intensity": null, "raman_active": false, "kinetic_energy": "Cu 70%, O 30%"}, {"frequency_cm-1": 175, "symmetry": "Eu (⊥ c)", "relative_intensity": 11, "raman_active": false, "kinetic_energy": "Cu 55%, Ni 39%"}, {"frequency_cm-1": 203, "symmetry": "Au (∥ c)", "relative_intensity": 0, "raman_active": false, "kinetic_energy": "Cu 66%, O 34%"}, {"frequency_cm-1": 220, "symmetry": "Eu (⊥ c)", "relative_intensity": 15, "raman_active": false, "kinetic_energy": "Cu 62%, Ni 23%"}, {"frequency_cm-1": 222, "symmetry": "Au (∥ c)", "relative_intensity": 0, "raman_active": false, "kinetic_energy": "Cu 93%"}, {"frequency_cm-1": 237, "symmetry": "Bu", "relative_intensity": null, "raman_active": false, "kinetic_energy": "Cu 91%"}, {"frequency_cm-1": 248, "symmetry": "Ag", "relative_intensity": null, "raman_active": true, "kinetic_energy": "O 100%"}, {"frequency_cm-1": 274, "symmetry": "Eu (⊥ c)", "relative_intensity": 13, "raman_active": false, "kinetic_energy": "Cu 67%, O 23%"}, {"frequency_cm-1": 324, "symmetry": "Eg", "relative_intensity": null, "raman_active": true, "kinetic_energy": "O 79%, Ni 21%"}, {"frequency_cm-1": 369, "symmetry": "Bu", "relative_intensity": null, "raman_active": false, "kinetic_energy": "Cu 87%"}, {"frequency_cm-1": 373, "symmetry": "Bg", "relative_intensity": null, "raman_active": true, "kinetic_energy": "O 99%"}, {"frequency_cm-1": 401, "symmetry": "Eu (⊥ c)", "relative_intensity": 17, "raman_active": false, "kinetic_energy": "O 83%"}, {"frequency_cm-1": 423, "symmetry": "Bu", "relative_intensity": null, "raman_active": false, "kinetic_energy": "O 80%, Cu 20%"}, {"frequency_cm-1": 426, "symmetry": "Au (∥ c)", "relative_intensity": 6, "raman_active": false, "kinetic_energy": "O 85%, Cu 15%"}, {"frequency_cm-1": 480, "symmetry": "Bg", "relative_intensity": null, "raman_active": true, "kinetic_energy": "O 99%"}, {"frequency_cm-1": 494, "symmetry": "Eg", "relative_intensity": null, "raman_active": true, "kinetic_energy": "O 99%"}, {"frequency_cm-1": 517, "symmetry": "Ag", "relative_intensity": null, "raman_active": true, "kinetic_energy": "O 100%", "motion": "stretches Cu–O"}, {"frequency_cm-1": 574, "symmetry": "Eu (⊥ c)", "relative_intensity": 54, "raman_active": false, "kinetic_energy": "O 69%, Cu 31%", "motion": "stretches Cu–O"}, {"frequency_cm-1": 574, "symmetry": "Ag", "relative_intensity": null, "raman_active": true, "kinetic_energy": "O 100%", "motion": "stretches Cu–O"}, {"frequency_cm-1": 579, "symmetry": "Bu", "relative_intensity": null, "raman_active": false, "kinetic_energy": "O 82%, Cu 18%", "motion": "stretches Cu–O"}, {"frequency_cm-1": 597, "symmetry": "Au (∥ c)", "relative_intensity": 0, "raman_active": false, "kinetic_energy": "O 64%, Cu 36%", "motion": "stretches Cu–O"}, {"frequency_cm-1": 602, "symmetry": "Eg", "relative_intensity": null, "raman_active": true, "kinetic_energy": "O 100%", "motion": "stretches Cu–O"}, {"frequency_cm-1": 664, "symmetry": "Eu (⊥ c)", "relative_intensity": 91, "raman_active": false, "kinetic_energy": "O 78%, Cu 22%", "motion": "stretches Cu–O"}, {"frequency_cm-1": 665, "symmetry": "Bg", "relative_intensity": null, "raman_active": true, "kinetic_energy": "O 100%", "motion": "stretches Cu–O"}, {"frequency_cm-1": 671, "symmetry": "Au (∥ c)", "relative_intensity": 100, "raman_active": false, "kinetic_energy": "O 79%, Cu 21%", "motion": "stretches Cu–O"}, {"frequency_cm-1": 687, "symmetry": "Bu", "relative_intensity": null, "raman_active": false, "kinetic_energy": "O 85%", "motion": "stretches Cu–O"}]}, "structure": {"origin_choice": 2, "cell": {"a": 5.286, "c": 9.634}, "sites": [["Cu", "8c", 0, 0, 0], ["Ni", "4b", 0, 0.25, 0.625], ["O", "16f", 0.1758, 0.0471, 0.8383]], "relaxed_in": "r²SCAN+U (U = 2.4 eV on Ni)", "starting_structure": "a calculated one from the Materials Project"}, "ground_state": {"method": "r²SCAN+U", "program": "dft", "energy_above_hull_meV_per_atom": 76, "magnetic_order": "antiferromagnetic"}, "notes_on_the_results": {"notes": ["The second strongest line, at 664 cm⁻¹, is 91% as strong as the strongest, so a small error could make them change places.", "The Born charges, as means over directions and each element's atoms, are 1.50 for Cu, 2.46 for Ni and −1.36 for O. A line's dipole needn't follow from the mean Born charges, since their principal values run from 0.54 to 2.24 for Cu, from 1.82 to 2.78 for Ni and from −2.23 to −0.68 for O."]}, "run_times": {"this_property": ["r²SCAN+U finite-difference Γ-point phonons with their ground state (14 atoms, 6×6×6 k-mesh, spin-polarised): 7.5 min on 16 vCPUs (AMD EPYC).", "r²SCAN+U single point with Berry-phase polarisation, 12 runs (14 atoms, 7×7×7 k-mesh, spin-polarised): 16 to 55 s each on 16 vCPUs (AMD EPYC), summing to 8.7 min.", "HSE06 single point (14 atoms, 4×4×4 k-mesh, spin-polarised): 37 s on 16 vCPUs (AMD EPYC).", "HSE06 DFPT permittivity and Born charges with their ground state (14 atoms, 4×4×4 k-mesh, further k-points of its own for the field's response, spin-polarised): 3.0 min on 32 vCPUs (AMD EPYC).", "Together these used 6.1 vCPU-hours."]}}